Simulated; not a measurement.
{"formula": "Ca2PdScO6", "space_group": "P2_1/c", "property": "magnetic moments under pressure", "method": {"name": "r²SCAN, from cells of slightly less and more volume with the shape and atoms relaxed, at 0 K", "program": "dft", "known_error": "In our tests of r²SCAN on three strongly magnetic metals, the net moment's fall with pressure was within 12% of the measured one in two of them, but three times too small in YFe₂, and in 29 crystals whose d ln m/d ln V was 1 or more, another meta-GGA found no magnetic order in half, and typically differed by a factor of two in the rest."}, "notes": ["The remaining notes are on the crystal's structure and ground state.", "Without a U, r²SCAN can turn an insulating oxide or halide with moments into a metal.", "r²SCAN can give a metal moments that are too large, or that the real one lacks, and can choose the wrong order."], "values": {"log_moment_slope_with_log_volume": 0.13, "hydrostatic_bulk_modulus_GPa": 162}, "structure": {"cell": {"a": 5.443, "b": 5.607, "c": 9.448, "beta": 124.8}, "sites": [["Ca", "4e", 0.2357, 0.0559, 0.75], ["Pd", "2a", 0, 0, 0], ["Sc", "2d", 0.5, 0, 0.5], ["O", "4e", 0.1408, 0.2094, 0.449], ["O", "4e", 0.2426, 0.6977, 0.45], ["O", "4e", 0.3394, 0.0299, 0.2431]], "relaxed_in": "r²SCAN", "starting_structure": "a calculated one from the Alexandria database"}, "ground_state": {"method": "r²SCAN", "program": "dft", "energy_above_hull_meV_per_atom": 58, "magnetic_order": "ferromagnetic"}, "notes_on_the_results": {"notes": ["With 2% less and more volume (steps of 0.02 in ln V), and the shape and atoms relaxed, in the same magnetic order, the pressure changes by +3.37 and −3.10 GPa, which is a bulk modulus of 162 GPa. Each 1% of volume changes a by 0.37%, b by 0.30% and c by 0.34%, and the angles too.", "The integral of the spin density's size, which is 0.11 μB per atom, changes by −0.26% when squeezed and by +0.27% when stretched, so d ln m/d ln V is 0.13. The net moment doesn't change."]}, "run_times": {"this_property": ["r²SCAN relaxation in a fixed cell, 9 runs (20 atoms, 378 k-points, spin-polarised): from 29 s (2 steps) to 2.2 min (4 steps) on 16 vCPUs, summing to 11 min."]}}